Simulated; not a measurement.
{"material": "amorphous SiO₂/largely crystalline HfO₂ with an oxide layer of 75% Sr and 25% Mg", "family": "dipole layers between amorphous silica and largely crystalline hafnia", "design": {"dopant": "Mg", "codopant": "Sr", "share": 75}, "added_cations_1e14_per_cm2": {"Mg": 1.81, "Sr": 5.44}, "method": "Learned potentials made this structure. NEP89 quenched the two films, and PET-MAD relaxed them, and then, with every mass set to 25 u, melted the middle of the stack at 5000 K, held it at 3200 K for 4.5 ps, cooled it to 1400 K in 9 ps and then to 100 K, and relaxed it. r²SCAN at 500 eV (PAW, Γ point, dipole correction) then relaxed it for up to 12 steps, towards 0.12 eV/Å. Atoms tagged 0 stayed where the potentials put them, and those tagged 2 moved as one body. The undoped stacks' and crystalline oxides' values were calculated beforehand in the DFT code, with the same PAW files. A threshold shift is the vacuum step of a blank, which is the same stack with a layer of HfO₂, less this stack's.", "check_against_measurements": "This method missed its check: for six elements, differences between mean shifts were 0.32 V off, where 0.25 was allowed and predicting no change gives 0.44. That supports a large change's direction, and not its size. The other quantities are unchecked. Measured with Sr alone, in other stacks: the most negative of five caps of unknown dose (Kirsch et al., Applied Physics Letters, 2008), whose shifts were 0.25 to 0.6 V in size (Sivasubramani et al., VLSI Symposium 2007).", "limits": "There is no silicon channel, gate metal or fixed charge, and the layer was put at the interface by hand. The potentials have no explicit long-range electrostatics. PET-MAD's energies favour large dipoles more than r²SCAN's do, so it probably exaggerates differences between layers. The slab's free faces can set its gap. The melt's height is fixed by an assumed volume for each oxide, which the added thickness mostly repeats.", "note": "This is one small glass. Its step scatters from glass to glass by 0.6 to 1.2 V, depending on the layer, so only the mean of many is a prediction. A state's shares are as the DFT code divides it among the atoms, and another division would give other shares.", "zero_of_the_shifts": "The blank only adds HfO₂ to HfO₂, which should shift nothing, yet its vacuum step lies 0.26 ± 0.05 V from that of the stack with no layer, for an unknown cause. So the zero of these shifts is unsure by about that much, and those from the blank were mostly more negative than the measured ones.", "threshold_shift_of_all_cells_V": {"mean": -1.016, "standard_error": 0.078, "cells": 127, "mean_from_the_stack_with_no_layer": -0.744}, "r2SCAN": {"vacuum_step_hafnia_less_silica_eV": -1.593, "slab_gap_eV": 3.541, "highest_filled_state_shares": {"Si": 0.04, "O": 0.94, "Hf": 0.0, "Mg": 0.0, "Sr": 0.02}, "lowest_empty_state_shares": {"Si": 0.02, "O": 0.47, "Hf": 0.46, "Mg": 0.01, "Sr": 0.04}, "threshold_shift_V": -0.429, "largest_force_left_eV_per_angstrom": 0.061, "dopants": {"Mg": {"effective_coordination_number": 3.83, "oxygen_bond_angstrom": 1.921, "share_of_its_oxygens_on_Si": 0.38, "share_of_its_oxygens_on_Hf": 0.62}, "Sr": {"effective_coordination_number": 5.06, "oxygen_bond_angstrom": 2.551, "share_of_its_oxygens_on_Si": 0.79, "share_of_its_oxygens_on_Hf": 0.46}}, "Si_O_Si_bridges": 38, "oxygens_on_one_Si": 20, "O_O_bonds": 0}, "structure_from_the_learned_potentials": {"cell_angstrom": [10.5, 10.5, 29.0], "elements": "Si O O Si O O Si O O O O O O O O O O O Si Si O Si O O O O Si Si O O Si O O Si Si O Si O Si Si O O O O Si Si O O O O O O O Si Si O O O Si Si Si O O Si O O O Si O O O Si O Hf Hf O Hf O O O Hf O O Hf O O O O O O Hf Hf Hf O O O O Hf O Hf Hf O O Hf Hf O O Hf O Hf Hf O Hf O Hf O Hf O O O O O Hf O O Hf O O O Hf O O O O O O O O O O O Hf O Hf O O O O O O Mg O Sr Sr Sr Mg Sr Sr O Sr", "tags": "1101100101110010011011110110010001000101000001111001001000110110100010101112221221122122211212112222111212211222211211112211221211212112212211121111111111111111", "positions_angstrom": [[6.972, 0.011, 11.43], [3.391, 6.558, 9.935], [6.627, 9.704, 5.472], [1.704, 6.595, 16.724], [7.478, 6.483, 12.167], [6.718, 4.893, 7.666], [4.509, 2.993, 8.379], [5.85, 3.0, 9.318], [7.6, 8.615, 7.764], [10.268, 2.219, 12.699], [6.147, 4.068, 11.972], [6.907, 10.083, 9.883], [5.556, 5.339, 5.329], [1.045, 4.351, 5.99], [3.851, 9.705, 9.894], [8.348, 3.036, 8.33], [1.243, 9.675, 5.603], [7.732, 4.838, 10.071], [10.164, 3.785, 12.283], [0.204, 8.68, 6.38], [2.978, 5.398, 13.303], [1.155, 2.732, 16.157], [7.038, 9.151, 12.356], [9.158, 7.991, 13.358], [4.457, 6.346, 7.449], [2.674, 5.579, 17.621], [1.792, 4.948, 14.199], [7.862, 9.688, 6.549], [9.864, 2.401, 6.293], [10.496, 3.954, 10.722], [4.021, 10.445, 8.489], [7.293, 3.114, 5.881], [2.915, 6.08, 5.356], [0.923, 2.791, 9.926], [3.371, 5.82, 8.511], [4.822, 3.277, 6.8], [7.117, 3.914, 8.91], [8.665, 8.269, 10.506], [1.555, 5.878, 6.245], [7.39, 4.99, 11.624], [3.652, 4.265, 8.929], [3.831, 10.454, 5.369], [1.917, 5.953, 7.827], [3.85, 1.557, 8.578], [6.113, 4.17, 6.328], [10.016, 0.98, 11.632], [6.307, 7.49, 9.778], [8.528, 4.079, 12.521], [10.194, 2.02, 18.238], [1.891, 1.73, 6.222], [5.171, 9.845, 7.507], [0.039, 1.37, 10.141], [8.015, 0.734, 7.038], [0.844, 2.901, 6.726], [6.109, 4.595, 15.511], [9.223, 9.119, 5.871], [2.683, 10.059, 7.653], [0.941, 3.118, 8.34], [8.208, 7.967, 12.086], [7.403, 8.55, 9.38], [2.395, 0.167, 6.167], [0.355, 4.78, 13.329], [4.869, 3.965, 16.344], [8.362, 2.306, 6.859], [0.118, 10.143, 12.174], [4.749, 7.971, 5.45], [0.517, 7.113, 5.988], [4.431, 6.442, 5.834], [8.334, 0.984, 11.662], [0.293, 8.938, 7.987], [5.927, 1.055, 12.071], [5.069, 9.499, 5.908], [10.154, 9.269, 18.128], [8.88, 3.563, 17.842], [9.063, 7.507, 18.166], [3.683, 9.124, 21.851], [4.801, 7.376, 22.14], [6.166, 0.373, 23.613], [7.441, 7.574, 19.381], [3.682, 5.629, 21.852], [4.798, 0.375, 22.138], [5.214, 5.662, 18.219], [5.108, 8.796, 17.803], [7.464, 9.118, 23.241], [3.683, 2.127, 21.85], [10.275, 7.303, 20.024], [8.934, 5.622, 21.852], [6.21, 2.119, 21.654], [8.608, 0.369, 23.663], [7.689, 1.783, 17.601], [7.084, 2.375, 13.025], [2.216, 9.123, 23.245], [6.308, 1.935, 16.106], [3.359, 3.877, 23.664], [8.369, 5.558, 18.216], [7.545, 3.605, 19.505], [8.608, 3.867, 23.662], [4.798, 3.878, 22.138], [8.613, 7.371, 23.669], [7.461, 2.118, 23.239], [6.123, 9.178, 19.582], [1.28, 6.145, 15.236], [5.08, 3.793, 19.953], [2.213, 2.125, 23.24], [3.941, 7.261, 18.353], [0.917, 3.875, 23.614], [8.935, 9.118, 21.851], [1.038, 9.213, 19.589], [4.965, 7.445, 20.088], [10.052, 7.37, 22.143], [10.048, 3.87, 22.139], [0.964, 9.114, 21.661], [7.463, 5.619, 23.241], [7.481, 0.13, 19.476], [1.132, 5.602, 19.56], [3.365, 7.377, 23.671], [1.203, 2.106, 19.469], [10.351, 3.729, 16.38], [7.741, 1.348, 14.578], [5.011, 0.353, 20.066], [6.212, 9.117, 21.657], [6.171, 7.371, 23.614], [6.344, 1.903, 19.495], [0.974, 1.196, 15.706], [6.167, 3.873, 23.612], [2.213, 5.626, 23.244], [10.367, 0.384, 20.144], [0.96, 2.119, 21.656], [6.318, 6.08, 15.029], [3.949, 3.845, 18.204], [6.211, 5.62, 21.656], [2.305, 7.49, 19.517], [0.961, 5.619, 21.658], [6.014, 3.308, 14.402], [2.171, 0.301, 19.09], [3.359, 0.376, 23.663], [8.933, 2.118, 21.848], [0.358, 6.451, 17.638], [0.922, 7.37, 23.619], [0.917, 0.375, 23.614], [7.496, 4.022, 16.24], [6.713, 5.5, 19.543], [5.038, 2.056, 17.942], [10.049, 0.369, 22.139], [2.564, 7.967, 16.795], [2.384, 3.931, 19.65], [2.263, 2.665, 10.725], [2.017, 3.567, 15.01], [5.349, 0.333, 15.696], [10.312, 4.073, 19.797], [4.586, 7.986, 10.131], [8.432, 8.008, 16.36], [1.214, 9.34, 9.923], [3.237, 0.266, 16.907], [9.884, 10.225, 14.593], [9.138, 0.443, 18.558], [6.272, 8.539, 15.467], [9.005, 6.026, 14.95], [2.232, 2.659, 17.472], [3.772, 4.288, 11.468]]}, "structure_after_r2SCAN": {"cell_angstrom": [10.5, 10.5, 29.0], "elements": "Si O O Si O O Si O O O O O O O O O O O Si Si O Si O O O O Si Si O O Si O O Si Si O Si O Si Si O O O O Si Si O O O O O O O Si Si O O O Si Si Si O O Si O O O Si O O O Si O Hf Hf O Hf O O O Hf O O Hf O O O O O O Hf Hf Hf O O O O Hf O Hf Hf O O Hf Hf O O Hf O Hf Hf O Hf O Hf O Hf O O O O O Hf O O Hf O O O Hf O O O O O O O O O O O Hf O Hf O O O O O O Mg O Sr Sr Sr Mg Sr Sr O Sr", "tags": "1101100101110010011011110110010001000101000001111001001000110110100010101112221221122122211212112222111212211222211211112211221211212112212211121111111111111111", "positions_angstrom": [[6.989, 0.068, 11.405], [3.392, 6.567, 9.93], [6.627, 9.704, 5.472], [1.343, 6.748, 16.666], [7.526, 6.531, 12.172], [6.718, 4.893, 7.666], [4.509, 2.993, 8.379], [5.859, 2.989, 9.306], [7.6, 8.615, 7.764], [10.255, 2.311, 12.692], [6.024, 4.222, 11.935], [6.968, 10.112, 9.865], [5.556, 5.339, 5.329], [1.045, 4.351, 5.99], [3.853, 9.708, 9.893], [8.348, 3.036, 8.33], [1.243, 9.675, 5.603], [7.705, 4.867, 10.058], [10.046, 3.845, 12.23], [0.204, 8.68, 6.38], [2.79, 5.552, 13.345], [0.806, 2.872, 16.081], [7.117, 9.226, 12.346], [9.208, 8.016, 13.336], [4.457, 6.346, 7.449], [2.328, 5.737, 17.535], [1.547, 5.101, 14.16], [7.862, 9.688, 6.549], [9.864, 2.401, 6.293], [10.392, 3.987, 10.668], [4.021, 10.445, 8.489], [7.293, 3.114, 5.881], [2.915, 6.08, 5.356], [0.875, 2.836, 9.93], [3.371, 5.82, 8.511], [4.822, 3.277, 6.8], [7.117, 3.914, 8.91], [8.719, 8.292, 10.488], [1.555, 5.878, 6.245], [7.32, 5.063, 11.591], [3.652, 4.265, 8.929], [3.831, 10.454, 5.369], [1.917, 5.953, 7.827], [3.85, 1.557, 8.578], [6.113, 4.17, 6.328], [9.983, 1.052, 11.666], [6.351, 7.516, 9.816], [8.398, 4.066, 12.473], [9.817, 2.187, 18.184], [1.891, 1.73, 6.222], [5.171, 9.845, 7.507], [0.025, 1.4, 10.164], [8.015, 0.734, 7.038], [0.844, 2.901, 6.726], [5.759, 4.693, 15.372], [9.223, 9.119, 5.871], [2.683, 10.059, 7.653], [0.941, 3.118, 8.34], [8.26, 8.02, 12.069], [7.443, 8.569, 9.384], [2.395, 0.167, 6.167], [0.168, 4.933, 13.22], [4.516, 4.115, 16.234], [8.362, 2.306, 6.859], [0.046, 10.205, 12.218], [4.749, 7.971, 5.45], [0.517, 7.113, 5.988], [4.431, 6.442, 5.834], [8.301, 1.085, 11.676], [0.293, 8.938, 7.987], [5.873, 1.072, 11.985], [5.069, 9.499, 5.908], [9.773, 9.413, 18.029], [8.499, 3.705, 17.751], [8.69, 7.642, 18.078], [3.309, 9.275, 21.777], [4.426, 7.527, 22.066], [5.791, 0.524, 23.538], [7.063, 7.725, 19.282], [3.308, 5.78, 21.777], [4.424, 0.526, 22.063], [4.854, 5.816, 18.133], [4.721, 8.936, 17.737], [7.09, 9.269, 23.166], [3.309, 2.278, 21.775], [9.887, 7.468, 19.94], [8.559, 5.773, 21.778], [5.836, 2.27, 21.58], [8.234, 0.52, 23.588], [7.318, 1.937, 17.542], [6.88, 2.47, 12.98], [1.841, 9.274, 23.17], [5.96, 2.046, 16.023], [2.985, 4.028, 23.59], [7.998, 5.697, 18.132], [7.165, 3.757, 19.418], [8.234, 4.018, 23.587], [4.424, 4.029, 22.063], [8.239, 7.522, 23.594], [7.086, 2.269, 23.164], [5.743, 9.331, 19.515], [0.968, 6.286, 15.173], [4.699, 3.939, 19.866], [1.838, 2.276, 23.165], [3.566, 7.406, 18.3], [0.542, 4.026, 23.539], [8.561, 9.269, 21.777], [0.646, 9.355, 19.511], [4.59, 7.59, 20.014], [9.678, 7.521, 22.069], [9.674, 4.021, 22.064], [0.59, 9.265, 21.586], [7.089, 5.77, 23.166], [7.101, 0.267, 19.38], [0.754, 5.734, 19.5], [2.99, 7.528, 23.596], [0.834, 2.251, 19.396], [9.995, 3.864, 16.29], [7.478, 1.492, 14.566], [4.637, 0.505, 19.986], [5.837, 9.268, 21.582], [5.797, 7.522, 23.54], [5.968, 2.051, 19.413], [0.628, 1.33, 15.654], [5.792, 4.024, 23.538], [1.838, 5.777, 23.169], [9.988, 0.522, 20.062], [0.586, 2.27, 21.582], [5.982, 6.169, 14.863], [3.594, 3.992, 18.105], [5.837, 5.772, 21.581], [1.921, 7.628, 19.459], [0.587, 5.77, 21.584], [5.669, 3.364, 14.292], [1.788, 0.44, 19.01], [2.985, 0.528, 23.588], [8.558, 2.269, 21.774], [-0.013, 6.585, 17.559], [0.547, 7.521, 23.545], [0.543, 0.526, 23.539], [7.146, 4.151, 16.123], [6.342, 5.654, 19.465], [4.672, 2.203, 17.846], [9.675, 0.52, 22.064], [2.165, 8.143, 16.753], [2.015, 4.088, 19.565], [2.203, 2.774, 10.752], [1.703, 3.706, 14.965], [5.03, 0.433, 15.627], [9.935, 4.227, 19.749], [4.604, 7.992, 10.055], [8.076, 8.11, 16.253], [1.161, 9.384, 9.954], [2.878, 0.401, 16.83], [9.608, 10.218, 14.612], [8.769, 0.593, 18.474], [5.864, 8.587, 15.439], [8.737, 6.095, 14.876], [1.863, 2.803, 17.409], [3.642, 4.441, 11.518]]}, "run_times": ["melt and quench of 2 cells with the learned potential PET-MAD, 64 runs (160 atoms): 2,063 to 6,401 s each on 4 vCPUs (AMD EPYC, Intel Xeon).", "r²SCAN relaxation, 127 runs (160 atoms): 87 to 799 s each on 16 vCPUs (AMD EPYC, Intel Xeon).", "HSE06 single point, 4 runs (160 atoms): 402 to 529 s each on 16 vCPUs (AMD EPYC)."]}